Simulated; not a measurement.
{"formula": "PdRhTe6", "space_group": "R-3", "property": "optical response and colour of a metal", "method": {"name": "r²SCAN+rVV10", "program": "dft", "known_error": "In our tests on 21 metals, its reflectance near 633 nm missed the measured one by 4 percentage points in the median, but by 19 to 28 in copper, TiN and AuAl₂, and in an earlier test by 38 in VN."}, "notes": ["The spectrum is that of independent particles, without local fields or spin–orbit coupling. The free electrons' damping isn't calculated, but taken as 0.1 eV. The transitions between bands are smeared by 0.1 eV, and their lifetimes, which would smooth peaks and dips, are left out.", "A reflectance is a flat surface's at normal incidence, and the colour is that of its mirror reflection in daylight. They and ε are means over polarisations. The film is free-standing and has that mean ε, and the sunlight is AM1.5G. The sphere is far smaller than the wavelength, and a value for a range is a mean over photon energy.", "The lowest plasmon is taken as the first energy at which ε₁ rises through zero with an ε₂ under 2, or under 5 if that zero is sharp. The strongest peak of energy loss can lie far higher. Over 8 eV ε₁ often grazes zero, so the plasmon can be many eV wide, and another zero could have counted. Its energy hasn't been tested against measurement."], "values": {"unscreened_plasma_energy_of_free_electrons_eV": 3.98, "least_unscreened_plasma_energy_over_polarisations_eV": 3.53, "polarisation_of_plasmon_and_onset": "along c", "lowest_plasmon_eV": 17.72, "interband_onset_eV": null, "reflectance_percent": {"450 nm": 66, "550 nm": 65, "633 nm": 68, "650 nm": 68}, "permittivity_at_633_nm": {"ε1": -11, "ε2": 29}, "interband_ε2": {"0.5 eV": 61, "0.75 eV": 56, "1 eV": 60, "1.25 eV": 47, "1.5 eV": 40, "2 eV": 27, "3 eV": 14, "5 eV": 3.6}, "plasmonic_quality_−ε1/ε2_at_633_nm": 0.38, "colour_CIELAB": {"L*": 85, "a*": 2, "b*": 0, "C*": 2}, "sunlight_absorbed_by_an_opaque_piece_percent": 33, "daylight_through_a_10_nm_film_percent": 17, "width_of_hyperbolic_range_eV": 0.0, "absorption_of_a_small_sphere_in_water_um2_per_um3": {"400 to 700 nm": 12, "700 to 1350 nm": 3.2}, "mean_interband_ε2_from_800_to_2500_nm": 53}, "structure": {"cell": {"a": 6.617, "c": 15.912}, "sites": [["Pd", "3a", 0, 0, 0], ["Rh", "3b", 0, 0, 0.5], ["Te", "18f", 0.0084, 0.3052, 0.2505]], "relaxed_in": "r²SCAN+rVV10", "starting_structure": "a calculated one from the Alexandria database"}, "ground_state": {"method": "r²SCAN+rVV10", "program": "dft", "energy_above_hull_meV_per_atom": 87, "magnetic_order": "none"}, "notes_on_the_results": {"notes": ["The free electrons' plasma energy is 3.98 eV (3.5 across c and 4.7 along c). The plasmon is given for light polarised along c, where the crystal conducts best. That polarisation's ε₁ first rises through zero at 0.69 eV, but with an ε₂ of 75 that is too damped to count as a plasmon. The lowest zero that is sharp, or has little loss, is the plasmon at 17.72 eV.", "Up to 8 eV, the mean ε₂ of the transitions between bands has a local peak of 5.3 at 6.8 eV. For light polarised along c, the ε₂ of the transitions between bands is already over 1 at 0.3 eV, the lowest energy that is looked at, so no onset is given. A clear window, in which it stays under 1 just above the plasmon, is looked for only where the plasmon lies under 5 eV.", "At 633 nm, depending on the polarisation, it reflects 65% across c and 73% along c, a contrast of 8 points.", "Between 0.5 and 5 eV, a small sphere of it in water absorbs with its most prominent peak at 4.97 eV, where its cross-section for each volume is 130 μm² per μm³ and ε is −2.1 + 3.3i for the polarisation that absorbs most. The sphere's plasmon needs ε₁ near −3.5 and a small ε₂.", "From 5.47 eV to 6.76 eV, ε₁ is negative for one polarisation and positive for another, and that is the widest of several such stretches. But to count as hyperbolic it has to be larger in size than ε₂ in both, and no such range is 0.05 eV wide. Within that stretch it comes nearest at 5.72 eV, where ε is 1.3 + 4.0i across c and −1.2 + 3.7i along c."]}, "run_times": {"this_property": ["r²SCAN+rVV10 single point with independent-particle optics (8 atoms, 7×7×7 k-mesh, 133 bands, k·p interpolation between the k-points): 1.9 min on 4 vCPUs (AMD EPYC)."]}}